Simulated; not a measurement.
{"formula": "CuMoF6", "space_group": "I4/mmm", "property": "band gap and magnetic moments under pressure", "method": {"name": "r²SCAN+U (U = 2.7 eV on Mo), from cells of slightly less and more volume with the shape and atoms relaxed, at 0 K", "program": "dft", "known_error": "In our tests of r²SCAN on nine mostly stiff crystals without moments, the gap's dE/d ln V was on average 1.0 eV from the measured one and its dE/dP 7 meV per GPa, though a soft crystal's error per GPa can be many times that, and those tests say nothing of a magnet's slopes."}, "notes": ["The remaining notes are on the crystal's structure and ground state.", "The gap in r²SCAN+U may be too narrow, but a U on Mo or W can also open a gap in a crystal that is really a metal.", "r²SCAN+U can choose the wrong magnetic order, or give one to a crystal that really has none.", "With a U, an order of the d orbitals can distort a crystal far more than it really does."], "caution": "Some of these results are doubtful; see the notes after them.", "values": {"gap_slope_with_pressure_meV_per_GPa": 32.9, "gap_slope_with_log_volume_eV": -2.74, "least_direct_gap_slope_with_log_volume_eV": 1.95, "log_moment_slope_with_log_volume": 0.02, "hydrostatic_bulk_modulus_GPa": 83.2}, "structure": {"cell": {"a": 5.673, "c": 7.774}, "sites": [["Cu", "2a", 0, 0, 0], ["Mo", "2b", 0, 0, 0.5], ["F", "4e", 0, 0, 0.2394], ["F", "8h", 0.2589, 0.2589, 0]], "relaxed_in": "r²SCAN+U (U = 2.7 eV on Mo)", "starting_structure": "a calculated one from the Open Quantum Materials Database"}, "ground_state": {"method": "r²SCAN+U", "program": "dft", "energy_above_hull_meV_per_atom": 38, "band_gap_eV": 0.67, "magnetic_order": "ferromagnetic"}, "notes_on_the_results": {"notes": ["With 2% less and more volume (steps of 0.02 in ln V), and the shape and atoms relaxed, in the same magnetic order, the pressure changes by +1.78 and −1.55 GPa, which is a bulk modulus of 83.2 GPa. Each 1% of volume changes a by 0.39% and c by 0.22%.", "The r²SCAN+U gap changes by +52 meV when squeezed and by −57 meV when stretched, so dE/d ln V is −2.74 eV and dE/dP is 32.9 meV per GPa.", "The least direct gap changes by −39 meV when squeezed and by +39 meV when stretched, so its dE/d ln V is 1.95 eV and its dE/dP is −23.4 meV per GPa.", "The integral of the spin density's size, which is 0.39 μB per atom, changes by −0.03% when squeezed and by +0.03% when stretched, so d ln m/d ln V is 0.02. The net moment doesn't change.", "Its elastic constants didn't settle whether the structure is mechanically stable, and these results are for it with its symmetry kept.", "The remaining notes are on the crystal's structure and ground state.", "The crystal's relaxation began in space group Fm-3m with 8 atoms in the primitive cell, and didn't keep that symmetry.", "The crystal lies 38 meV per atom above another structure of this formula, one from the Materials Project in space group P-1."]}, "run_times": {"this_property": ["r²SCAN+U relaxation in a fixed cell, 5 runs (8 atoms, 7×7×7 k-mesh, spin-polarised): from 6 s (1 step) to 18 s (4 steps) on 16 vCPUs, summing to 56 s.", "r²SCAN+U single point with band energies, 3 runs (8 atoms, 7×7×7 k-mesh, spin-polarised): from 18 s (bands at 33 k-points) to 19 s (bands at 41 k-points) on 4 vCPUs (Intel Xeon), summing to 55 s.", "Together these used 19 vCPU-minutes."]}}